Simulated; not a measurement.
{"formula": "Li2Ni3F8", "space_group": "C2/m", "property": "band gap", "method": {"name": "HSE06, without phonons or spin–orbit coupling", "program": "dft", "known_error": "In our tests on 44 magnetic insulators of 3d metals, HSE06 missed the measured gap, mostly an edge of absorption, by 0.7 eV on average, and was usually too wide."}, "notes": ["The least direct gap is taken within one spin.", "HSE06's band edges were sought on its k-mesh, at points where the ground state's bands lie at or near their edges, and where its own levels pointed to a narrower gap. So a place that symmetry doesn't fix is usually taken from those bands, and is only rough.", "Excitations within a partly filled d shell can absorb light far below this gap.", "Coordinates of k are in the reciprocal axes of the conventional cell.", "The remaining notes are on the crystal's structure and ground state.", "r²SCAN+U can choose the wrong magnetic order, or give one to a crystal that really has none."], "caution": "The crystal's structure or ground state is in some doubt; see the notes after the results.", "structure": {"cell": {"a": 10.038, "b": 6.016, "c": 5.16, "beta": 111.76}, "sites": [["Li", "4i", 0.3215, 0, 0.8619], ["Ni", "2a", 0, 0, 0], ["Ni", "4h", 0, 0.26, 0.5], ["F", "4i", 0.1154, 0, 0.744], ["F", "4i", 0.3833, 0, 0.2567], ["F", "8j", 0.1108, 0.2415, 0.252]], "relaxed_in": "r²SCAN+U (U = 2.4 eV on Ni)", "starting_structure": "a calculated one from the Alexandria database"}, "values": {"band_gap_eV": 6.06, "gap_type": "indirect, but nearly direct", "valence_top_at": "zone-boundary point k = (0.5, 0.5, 0)", "conduction_bottom_at": "near k = (0.58, 0.47, −0.37)", "least_direct_gap_eV": 6.08, "least_direct_gap_at": "near k = (0.49, 0.51, −0.25)", "sizes_of_the_largest_moments_within_atomic_spheres_μB": {"Ni": 1.76}}, "ground_state": {"method": "r²SCAN+U", "program": "dft", "energy_above_hull_meV_per_atom": 41, "band_gap_eV": 4.83, "magnetic_order": "ferromagnetic", "kind_of_order_is_decided_in_this_method": false}, "notes_on_the_results": {"notes": ["Both edges belong to the minority spin.", "The remaining notes are on the crystal's structure and ground state.", "The magnetic order is undecided, since the lowest states are too close to rank with confidence."]}, "run_times": {"this_property": ["HSE06 single point with band energies (13 atoms, 36 k-points, bands at 6 k-points, spin-polarised): 21 s on 16 vCPUs (AMD EPYC)."]}}